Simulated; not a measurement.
{"formula": "CaPuF6", "space_group": "Fm-3m", "property": "band gap", "method": {"name": "HSE06, without phonons or spin–orbit coupling", "program": "dft", "known_error": "We have no test on such magnets, and in our tests on four magnetic dioxides of actinides HSE06 missed the measured gap by 0.3 eV on average."}, "notes": ["Spin–orbit coupling, which is left out, splits a partly filled f shell, and may change this gap markedly.", "The remaining notes are on the crystal's structure and ground state.", "A partly filled 5f shell has several states in r²SCAN, and a calculation can end in one that is up to 0.1 eV per atom above the lowest, with another gap and another ranking of the magnetic orders.", "r²SCAN puts the filled 5f levels of plutonium too high and the empty ones too low, so the real gap may be much wider than r²SCAN's, as it was by 1.5 to 2 eV in our tests of three dioxides.", "r²SCAN can choose the wrong magnetic order, or give one to a crystal that really has none."], "caution": "The crystal's structure or ground state is in some doubt; see the notes after the results.", "values": {"band_gap_eV": 4.07, "gap_type": "direct", "valence_top_at": "L", "conduction_bottom_at": "L", "least_direct_gap_eV": 4.07, "band_gap_with_spin_orbit_eV": null}, "structure": {"cell": {"a": 8.802}, "sites": [["Ca", "4a", 0, 0, 0], ["Pu", "4b", 0.5, 0.5, 0.5], ["F", "24e", 0.2558, 0, 0]], "relaxed_in": "r²SCAN", "starting_structure": "a calculated one from the Open Quantum Materials Database"}, "ground_state": {"method": "r²SCAN", "program": "dft", "energy_above_hull_meV_per_atom": 88, "band_gap_eV": 1.18, "band_gap_with_spin_orbit_eV": 1.33, "magnetic_order": "ferromagnetic", "kind_of_order_is_decided_in_this_method": false}, "notes_on_the_results": {"notes": ["Both edges belong to the majority spin.", "The valence bands are as high at X, to within 0.01 eV.", "HSE06 with spin–orbit coupling isn't set up here for magnets. The change that the coupling makes in r²SCAN would leave a gap of 4.22 eV, but what it does to this partly filled shell there needn't hold in HSE06.", "The remaining notes are on the crystal's structure and ground state.", "The ground state's moments on plutonium are the spins alone, without the orbital moments that spin–orbit coupling brings. The real moments on plutonium, and their order, may be quite different, or they may vanish.", "The magnetic order is undecided, since the lowest states are too close to rank with confidence.", "A distortion to a lower symmetry strains the crystal by up to 1.1%, which is averaged out in the structure that is given."]}, "run_times": {"this_property": ["HSE06 single point with band energies, 2 runs (8 atoms, 50 k-points, bands at 4 k-points, spin-polarised): 58 to 65 s each on 16 vCPUs (AMD EPYC).", "PBEsol+U single point, 2 runs (8 atoms, 16 k-points, spin-polarised): 4 s each on 4 vCPUs (Intel Xeon).", "PBEsol+U search for the lowest filling of the orbitals (8 atoms, 16 k-points, spin-polarised, light settings): 14 s on 4 vCPUs (Intel Xeon).", "Together these used 34 vCPU-minutes."]}}